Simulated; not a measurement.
{"what": "Modifying a surface, as before an etch: added S, on bare HfN(100)", "coverage": "8 S atoms in the cell, which is 9.8 per nm², or 1 for each (1×1) cell of the unreconstructed face", "series": "The coverage changes, through 1, 2, 4, 6, 8, 12 and 16 in the cell.", "method": "Plane-wave PAW DFT in our DFT code, with a smooth cutoff centred on 570 eV, a shifted 4×4 mesh, a dipole correction, and Gaussian smearing of 0.2 eV, extrapolated to zero. Slabs and gases were relaxed in r²SCAN+rVV10. RPBE and rev-vdW-DF2 are single points on the r²SCAN+rVV10 structures and lattice, and of those only rev-vdW-DF2 has dispersion. The cell keeps the untreated lattice, so a modified layer can be strained. Energies have no zero-point, thermal or spin–orbit terms, and none is a barrier. Each slab's energy had a search for lower electronic states, spin-polarised ones included. Each gas is the lowest of a few shapes, in each functional's own lowest spin, which needn't be the measured ground state.", "starting_surface": "Hf₃₂N₃₂, over 81.5 Å². The slab was cut from the bulk crystal, with 4 atomic layers. The lowest 2 are held at the bulk's places.", "search": "Basin hopping with short anneals, on the learned potentials PET-MAD-XS and PET-MAD-S (1.6), which have no spin, tried 12,954 structures, with the added atoms on the surface, in its bonds and beneath it. From the lowest, 200 more were tried on another learned potential. The lowest structures on like materials, at a lower coverage (repeated at other sites) and with other added elements were also tried here, first on a learned potential. The surface's own atoms could move, but none was added or lost. A structure didn't count if a molecule had come off, if two like added atoms had bonded, if one lay among the held atoms, or if it stood over 6 Å above the starting top. DFT calculated 13 of them and relaxed 2, with PET-MAD-S choosing the optimiser's steps. DFT ranked them without spin, apart from the few that had a search for lower states, and then tried 12 of the others again with spin. The lowest in this cell needn't be the real surface's form, nor one that it can reach.", "known_errors": "This surface's values haven't been checked against measurements. On elemental metals, r²SCAN+rVV10 overbound 14 measured adatoms by a mean 12% of their bonds (0.41 eV), and RPBE erred by 5%. Against nine measured enthalpies of reactions among main-group gases, the bare electronic energies were off by a mean 2% (0.16 eV) in r²SCAN+rVV10, 8% in RPBE, 5% in rev-vdW-DF2 and 2% in HSE06. Against four of tungsten's fluorides, which also lack spin–orbit coupling, r²SCAN+rVV10 overbound by a mean 7% (0.9 eV). Removal energies haven't been checked against measurements, and aren't etch rates. They can jump by several eV between coverages, with how well the hole heals. Of about 1,600 whose remaining atoms another calculation also reached, a fifth were over 10% lower with the rest in its lowest known form. RPBE's removal energies can be far below the others'. In one test each on Si, TiN and HfO₂, relaxing the slabs in RPBE at its own volume raised them by 1, 5 and 19% (up to 0.65 eV), which closed under a fifth of that difference. A second search, twice as hard and from another seed, ended over 0.05 eV a cell above or below the first in 3 of 78 plain overlayers, and in 33 of 76 rebuilt layers. Those 33 differed by a median 3% of the mean reaction energy (0.04 eV), and four by over 10%. On the same structures and one k-point, VASP differed from our DFT code by a mean 0.7% in both 173 reaction energies (0.01 eV) and 100 removal energies (0.03 eV). Lower structures can still have been missed. A rebuilt layer's shift of levels depends on the structure that its search ended in, which all the methods share. In 76 such layers a second search moved it by a mean 22% (0.24 eV) in r²SCAN+rVV10, and by up to 2 eV, with a change of sign. It moved 78 plain overlayers' shifts by a mean 4%, and seven of those by 0.05 to 0.5 eV.", "doubts": ["Some of these results are doubtful; see the notes after them."], "lowest_structure_in_r²SCAN+rVV10": "Back bonds broken in the cell: 16. Added atoms that lie beneath a neighbour: 0. Atoms other than H, N, O, S and halogens that lie over 1.2 Å from the starting places that they best match: 4 Hf (up to 2.0 Å). New bonds among the surface's own atoms: 4 Hf–N.", "reaction_energies_eV (negative is downhill)": [{"reaction": "1/2 S₂(g) → S(surface)", "mean_from_the_starting_surface": {"r²SCAN+rVV10": -2.83, "RPBE": -2.16, "rev-vdW-DF2": -2.47}, "methods_on_its_sign": "they agree", "mean_from_6_to_8_in_the_cell": {"r²SCAN+rVV10": -2.04, "RPBE": -1.41, "rev-vdW-DF2": -1.83}}, {"reaction": "S(g) → S(surface)", "mean_from_the_starting_surface": {"r²SCAN+rVV10": -5.26, "RPBE": -4.5, "rev-vdW-DF2": -4.93}, "methods_on_its_sign": "they agree"}, {"reaction": "H₂S(g) → S(surface) + H₂(g)", "mean_from_the_starting_surface": {"r²SCAN+rVV10": -2.01, "RPBE": -1.4, "rev-vdW-DF2": -1.7}, "methods_on_its_sign": "they agree"}], "taking_off_an_atom": {"about": "The energy to take one atom of the surface into the gas, alone or with ligands from within 5 Å. PET-MAD-S ranked up to 12 unlike atoms that have enough within that reach, mostly with only their own and the nearest others, and DFT relaxed what the easiest of those left behind. That had no further search, so each value is an upper bound on its reaction's energy in this cell. A lone atom was taken from a modified site. Bonds and moves are net changes, since a like atom can drop into the hole. Only these products were tried.", "from_this_surface": [{"leaves_as": "Hf(g)", "its_unpaired_electrons_in_r²SCAN+rVV10": 2, "energy_eV": {"r²SCAN+rVV10": 11.54, "RPBE": 9.99, "rev-vdW-DF2": 11.21}, "methods_on_the_sign": "they agree", "bonds_cut": {"Hf–N": 3, "Hf–S": 3}, "net_bonds_gained_by_the_rest": {"Hf–N": 1, "S–S": 1}, "atoms_tried": 2, "largest_move_of_the_rest_Å": 1.07}], "from_the_starting_surface": [{"leaves_as": "Hf(g)", "its_unpaired_electrons_in_r²SCAN+rVV10": 2, "energy_eV": {"r²SCAN+rVV10": 8.68, "RPBE": 7.59, "rev-vdW-DF2": 8.72}, "methods_on_the_sign": "they agree", "bonds_cut": {"Hf–N": 5}, "atoms_tried": 1, "largest_move_of_the_rest_Å": 0.16}]}, "the_modified_layer": {"about": "All in r²SCAN+rVV10, as means over each group. For the surface's own atoms, two numbers are the values before and after the modification. Bonds are judged by distance. A back bond joins two of the starting surface's atoms, other than H and terminal groups, and counts as broken once it's 25% longer or another atom has gone into it. ICOHP (more negative for a stronger covalent bond, and not a bond energy) and the bond order ICOBI come from our DFT code's own, still provisional projection, and compare only between bonds of the same elements. Bader's charges are left out where their basins are in doubt. Löwdin's depend on the projection, and show only trends.", "added_atoms": [{"atoms": "8 S, bonded to 3 Hf", "height_over_those_Å": 1.54, "Bader_charge_e": -1.07, "Löwdin_charge_e": -0.28, "S–Hf": {"length_Å": 2.519, "range_Å": [2.48, 2.6], "ICOHP_eV": -4.07, "ICOBI": 0.69}}], "lowest_and_highest_added_atom_over_the_starting_top_Å": [2.4, 2.47], "mean_distance_to_the_nearest_like_added_atom_Å": {"S": 3.19}, "the_surface's_atoms": [{"atoms": "8 Hf, bonded to 3 S of the added atoms", "rise_Å": 1.06, "Bader_charge_e": [2.04, 2.27], "change_of_Löwdin_charge_e": 0.06, "back_bonds_an_atom": {"before": 5.0, "kept": 3.0, "broken": 2.0}, "kept_back_bonds": {"to": "N", "length_Å": [2.263, 2.263], "ICOHP_eV": [-3.99, -3.96], "ICOBI": [0.563, 0.558]}}], "broken_back_bonds_in_the_cell": 16}, "levels_eV": {"work_function_before_and_after": {"r²SCAN+rVV10": [2.45, 6.01], "RPBE": [2.22, 5.77], "rev-vdW-DF2": [2.84, 6.07]}, "its_change": {"r²SCAN+rVV10": 3.56, "RPBE": 3.55, "rev-vdW-DF2": 3.23}}, "other_structures": {"others_that_r²SCAN+rVV10_relaxed_to_within_0.01_to_0.2_eV_a_cell": 0}, "structure": {"about": "Relaxed in r²SCAN+rVV10, in Cartesian Å, and without its 32 deepest atoms.", "cell": [[9.03, 0.0, 0.0], [0.0, 9.03, 0.0], [0.0, 0.0, 26.0]], "added": ["S 5.04 8.51 11.32", "S 2.78 6.25 11.32", "S 0.52 3.99 11.32", "S 7.29 1.74 11.32", "S 6.10 5.19 11.25", "S 1.58 0.67 11.25", "S 8.36 7.45 11.25", "S 3.84 2.93 11.25"], "others": ["Hf 7.56 3.72 9.86", "Hf 3.05 8.24 9.85", "Hf 0.79 5.98 9.85", "Hf 5.31 1.47 9.85", "Hf 8.69 0.34 9.63", "Hf 1.92 2.60 9.63", "Hf 4.18 4.85 9.63", "Hf 6.43 7.11 9.63", "N 6.81 8.99 8.71", "N 2.30 4.48 8.71", "N 4.55 6.73 8.71", "N 0.04 2.22 8.71", "N 7.99 5.55 8.63", "N 3.48 1.04 8.63", "N 5.74 3.29 8.63", "N 1.22 7.81 8.63", "Hf 6.77 4.51 6.96", "Hf 2.26 9.03 6.96", "Hf 0.00 6.77 6.96", "Hf 4.52 2.25 6.96", "Hf 6.76 0.01 6.67", "Hf 9.02 2.27 6.67", "Hf 2.25 4.53 6.67", "Hf 4.50 6.78 6.67", "N 6.76 6.78 6.45", "N 9.02 0.01 6.45", "N 4.50 4.53 6.45", "N 2.25 2.27 6.45", "N 6.79 2.24 6.41", "N 0.02 4.49 6.41", "N 2.28 6.75 6.41", "N 4.54 9.01 6.41"]}, "notes_on_the_results": {"doubts": ["In r²SCAN+rVV10 the work function of the slab's held back has moved by -0.53 eV (17%), so the slab is thin for this layer."]}, "run_times": ["r²SCAN+rVV10 relaxation of the starting surface in our DFT code, with other functionals' single points (64 atoms): 7,246 s on 16 vCPUs (Intel Xeon).", "r²SCAN+rVV10 relaxations of a gas in our DFT code, with other functionals' single points, 5 runs (1 to 3 atoms): 29 to 1,340 s each on 8 vCPUs (AMD EPYC, Intel Xeon).", "relaxations with the treatment undone, on the learned potential PET-MAD-S (1.6): 20 s on 32 vCPUs (AMD EPYC 9755).", "r²SCAN+rVV10 relaxations of the surfaces that products leave behind, in our DFT code, with other functionals' single points, 2 runs (63 to 71 atoms): 1,274 to 2,387 s each on 32 vCPUs (AMD EPYC, Intel Xeon Platinum 8375C).", "basin hopping on the learned potentials PET-MAD-XS and PET-MAD-S (1.6), 2 runs (72 atoms): 704 to 955 s each on 16 vCPUs (AMD EPYC, Intel Xeon).", "random changes to structures, with no calculation: 6 s on 4 vCPUs (Intel Xeon).", "relaxations with a learned potential, and not DFT, 3 runs (72 atoms): 1 to 27 s each on one shared H100.", "r²SCAN+rVV10 relaxations of a coverage's candidates in our DFT code, with other functionals' single points, 2 runs (72 atoms): 2,879 to 9,074 s each on 32 vCPUs (AMD EPYC 9755, Intel Xeon Platinum 8375C)."]}